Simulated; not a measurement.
{"formula": "Ba8Ge2P", "space_group": "C2/m", "property": "electric field gradients and quadrupole couplings", "method": {"name": "r²SCAN", "program": "dft", "known_error": "These runs use the DFT code's usual PAW data, as the ground state did."}, "notes": ["The gradients are for atoms at rest. Vzz is the tensor's principal value of largest size. A coupling is the size of eQVzz/h, for the isotope's tabulated quadrupole moment Q (Stone, IAEA, INDC(NDS)-0833, 2021). A site's number counts its element's sites in the structure's order.", "The gradients are those of the magnetic state, whose order, uneven filling of the orbitals or slight distortion can give a site a gradient or an asymmetry that the structure's symmetry forbids. Where it makes a site's atoms differ, the largest is given. An NQR line leaves out the hyperfine field of that order, which would split it."], "caution": "Some of these results are doubtful; see the notes after them.", "structure": {"cell": {"a": 23.049, "b": 5.385, "c": 7.708, "beta": 104.3}, "sites": [["Ba", "4i", 0.0894, 0, 0.4164], ["Ba", "4i", 0.1679, 0, 0.9816], ["Ba", "4i", 0.2744, 0, 0.6655], ["Ba", "4i", 0.4572, 0, 0.1739], ["Ge", "4i", 0.3175, 0, 0.2686], ["P", "2a", 0, 0, 0]], "relaxed_in": "r²SCAN", "starting_structure": "a calculated one from the Alexandria database"}, "values": {"sites": {"Ba1": {"Vzz_1e21_V_per_m2": -10.4, "asymmetry": 0.64, "Vzz_axis": "towards a neighbouring P", "isotope": "137Ba", "quadrupole_coupling_size_MHz": 59.5, "highest_NQR_line_MHz": 31.7}, "Ba2": {"Vzz_1e21_V_per_m2": -3.21, "asymmetry": 0.47, "Vzz_axis": "along b", "isotope": "137Ba", "quadrupole_coupling_size_MHz": 18.3, "highest_NQR_line_MHz": 9.48}, "Ba3": {"Vzz_1e21_V_per_m2": -8.89, "asymmetry": 0.88, "Vzz_axis": "at 41° to its shortest bond (to Ge)", "isotope": "137Ba", "quadrupole_coupling_size_MHz": 50.7, "highest_NQR_line_MHz": 28.5}, "Ba4": {"Vzz_1e21_V_per_m2": 8.25, "asymmetry": 0.01, "Vzz_axis": "at 87° to its shortest bond (to P)", "isotope": "137Ba", "quadrupole_coupling_size_MHz": 47.1, "highest_NQR_line_MHz": 23.5}, "Ge": {"Vzz_1e21_V_per_m2": 4.73, "asymmetry": 0.23, "isotope": "73Ge", "quadrupole_coupling_size_MHz": 22.4, "highest_NQR_line_MHz": 3.72}, "P": {"Vzz_1e21_V_per_m2": 3.2, "asymmetry": 0.52}}}, "ground_state": {"method": "r²SCAN", "program": "dft", "energy_above_hull_meV_per_atom": null, "magnetic_order": "ferromagnetic", "kind_of_order_is_decided_in_this_method": false}, "notes_on_the_results": {"notes": ["At Ge and P, a coarser mesh of k-points may change the gradient by up to a quarter, or by 0.04 × 10²¹ V/m² where it is small.", "Where the asymmetry is near 1, Vzz's sign and axis say little.", "The remaining notes are on the crystal's structure and ground state.", "DFT often gives a metal weak moments that the real one lacks, so this one's may not be real.", "We don't give the energy above the hull, which is in doubt."]}, "run_times": {"this_property": ["r²SCAN single point with electric field gradients (11 atoms, 480 k-points, spin-polarised): 2.8 min on 16 vCPUs (Intel Xeon).", "r²SCAN single point with electric field gradients on a coarser k-mesh as a check (11 atoms, 225 k-points, spin-polarised): 45 s on 16 vCPUs (Intel Xeon).", "Together these used 57 vCPU-minutes."]}}